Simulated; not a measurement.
{"formula": "Sc6GaAs2Se3", "space_group": "C2/m", "property": "plasma frequency and Fermi velocity", "method": {"name": "r²SCAN", "program": "The DFT code and BoltzTraP2 26.3.1", "known_error": "In our tests on 28 metals, its plasma frequencies missed the measured ones by 13% in the median and were mostly too high, most of all in the magnets Fe and FeSn, at 1.7 and 2.6 times the measured."}, "notes": ["BoltzTraP2 interpolated the bands from 614 irreducible k-points. The sums over the Fermi surface are at 300 K, without spin–orbit coupling. The plasma frequency is Drude's, unscreened. All electrons are taken to have one mean free path λ, which isn't calculated. Correlations that make electrons heavier are left out."], "values": {"plasma_frequency_eV": 3.01, "rms_fermi_velocity_1e5_m_per_s": 4.89, "resistivity_times_mean_free_path_1e-16_ohm_m2": 28.7, "lowest_plasma_frequency_eV": 2.74, "highest_plasma_frequency_eV": 3.15, "resistivity_times_mean_free_path_along_best_axis_1e-16_ohm_m2": 25.5, "resistivity_times_mean_free_path_along_worst_axis_1e-16_ohm_m2": 35.0}, "structure": {"cell": {"a": 16.97, "b": 3.837, "c": 7.833, "beta": 103.78}, "sites": [["Sc", "4i", 0.1623, 0, 0.0877], ["Sc", "4i", 0.1705, 0, 0.5758], ["Sc", "4i", 0.4988, 0, 0.7551], ["Ga", "2a", 0, 0, 0], ["As", "4i", 0.3335, 0, 0.6661], ["Se", "2c", 0, 0, 0.5], ["Se", "4i", 0.3314, 0, 0.1684]], "relaxed_in": "r²SCAN", "starting_structure": "a calculated one from the Alexandria database"}, "ground_state": {"method": "r²SCAN", "program": "dft", "energy_above_hull_meV_per_atom": 34, "magnetic_order": "none"}, "notes_on_the_results": {"notes": ["The plasma frequency is 3.15 eV along b, 3.11 at 25° from [101] and 2.74 at 16° from [10−1], with a root mean square of 3.01. On their own k-mesh, these sums have 0.30 states per eV and atom at the Fermi level.", "The resistivity times λ is 25.5 × 10⁻¹⁶ Ω m² along b, 27.2 at 19° from the normal to the ab plane and 35.0 at 19° from a, with a harmonic mean of 28.7."]}, "run_times": {"this_property": ["r²SCAN single point with band energies, 5 runs (12 atoms, 200 k-points): from 8 s (bands at 86 k-points) to 39 s (bands at 320 k-points) on 16 vCPUs (AMD EPYC), summing to 2.0 min.", "BoltzTraP2, band interpolation and Boltzmann transport, 3 runs (12 atoms, 5 bands): from 3 s (86 irreducible k-points) to 4 s (614 irreducible k-points) on 4 vCPUs (AMD EPYC), summing to 10 s.", "Together these used 32 vCPU-minutes."]}}